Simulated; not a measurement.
{"material": "amorphous La₅₄Hf₄₆ oxide", "family": "amorphous high-κ oxides", "design": {"base": "Hf", "second": "La", "second_percent": 54, "third": null, "third_percent": 0, "fourth": null, "fourth_percent": 0, "nitrogen": 0}, "nominal_atomic_percent": {"Hf": 16.85, "La": 19.78, "O": 63.37}, "method": "The learned potential PET-MAD-S 1.6 cooled 6 melts of about 101 atoms (starting temperature 4300 to 4500 K) at 94 to 99 K/ps, with its pressure corrected to DFT's, to 45% of their starting temperature, and then to 300 K in a few ps. r²SCAN+rVV10 then relaxed each glass's atoms and volume at 0 K. Springs kept the hot anions from pairing. So fast a quench leaves more disorder than a real glass has, and the composition may really crystallise or unmix. VASP then calculated the cells in r²SCAN+rVV10 at one k-point, without spin. A cell counts as relaxed if no force is over 0.15 eV/Å. A learned potential proposes how the ions follow a strain or a field, and directions in which it slides are pinned. That can leave one cell's modulus a fifth too high. The moduli are Voigt's averages, an upper bound. Neighbours are counted within 1.32 times the cation's usual distance to its three nearest anions, and their means are over the cations. The mean bond length averages each kind of bond's median. The formation energy is from the elements' crystals and molecules, whose runs had their own cutoff and k-meshes, with no correction. The electrons' responses are plain r²SCAN's. The spectrum is of independent electrons on a finer mesh, with the empty bands raised by HSE06's shift. Tauc's line is fitted where α is 30,000 to 200,000 per cm, and no gap is given where it ends well below the cells' lowest transitions. The index is at 633 nm, from ε∞ in a finite field, with that spectrum's dispersion.", "check_against_measurements": {"summary": "Against measurements on dense films and bulk glasses of oxides and oxynitrides, this method's mean error, and its root-mean-square error in a change, were: density 1% low and 5% (45 cases); Young's modulus 18% low and 21% (29 cases); index 1% high and 3% (34 cases); dielectric constant κ 3% low and 37% (76 cases); Tauc gap 13% low and 23% (31 cases, and 1 with no value). Over amorphous materials of all sorts, they were 1% high and 2% for 50 bond lengths, and 1% high and 13% for 53 coordination numbers. No formation energy or thermal conductivity was compared.", "properties": {"density": {"bar": "met", "least_change_taken_as_resolved": "12%"}, "Young's modulus": {"bar": "missed, with an error in a change of 21% (23% among films), against a bar of 11% and 64% for predicting no change", "least_change_taken_as_resolved": "26%"}, "refractive index": {"bar": "missed, with an error in a change of 4.1% among films, against a bar of 3.5% and 19% for predicting no change", "least_change_taken_as_resolved": "7%"}, "dielectric constant κ": {"bar": "missed, with an error in a change of 37% (45% among films), against a bar of 15% and 90% for predicting no change", "least_change_taken_as_resolved": "57%"}, "Tauc gap": {"bar": "missed, with an error in a change of 23%, against a bar of 9% and 39% for predicting no change", "least_change_taken_as_resolved": "26%"}, "mean bond length": {"bar": "missed, with an error in a change of 2.7% among films, against a bar of 2% and 22% for predicting no change", "least_change_taken_as_resolved": "4%"}, "mean coordination number": {"bar": "missed, with an error in a change of 13% (15% among films), against a bar of 10% and 69% for predicting no change", "least_change_taken_as_resolved": "17%"}}}, "known_limit": "In the comparison with measurements, five of nine films with much La or Zr had a calculated κ of 1.6 to 1.8 times the measured one, though two of LaLuO₃ had a third too little. So a rise in κ that comes from adding either may not be real.", "density_g_per_cm3": {"mean": 7.439, "standard_error": 0.099, "cells": 6}, "youngs_modulus_gpa": {"mean": 96.316, "standard_error": 4.258, "cells": 6}, "refractive_index": {"mean": 2.036, "standard_error": 0.013, "cells": 4}, "static_dielectric_constant": {"mean": 21.476, "standard_error": 1.355, "cells": 4}, "tauc_gap_ev": {"mean": 5.377, "standard_error": 0.036, "cells": 4}, "mean_coordination": {"mean": 6.477, "standard_error": 0.084, "cells": 6}, "mean_bond_length_angstrom": {"mean": 2.319, "standard_error": 0.008, "cells": 6}, "formation_energy_ev_per_atom": {"mean": -3.743, "standard_error": 0.005, "cells": 6}, "reuss_lower_bound_on_youngs_modulus_gpa": 88.171, "neighbours": {"Hf": {"O": {"number": 5.843, "median_distance_angstrom": 2.078}}, "La": {"O": {"number": 7.017, "median_distance_angstrom": 2.49}}, "O": {"Hf": {"number": 1.552, "median_distance_angstrom": 2.078}, "La": {"number": 2.193, "median_distance_angstrom": 2.49}}}, "spectrum": {"note": "Near and below the gap it includes the defect states that so fast a quench leaves.", "photon_energy_ev": [4.4, 4.9, 5.4, 5.9, 6.4, 6.9, 7.4, 7.9, 8.4], "epsilon_2": [0.0, 0.0, 0.047, 0.415, 1.447, 3.234, 4.562, 4.779, 4.762]}, "notes_on_the_results": {"remarks": ["HSE06's highest filled and lowest empty levels at Γ, which may be a defect's, lie 5.01, 5.06, 5.05, 5.37 eV apart in the cells. It puts the six levels on each side of the gap 1.11 eV further apart, on average, than r²SCAN does.", "Tauc's line is fitted to the cells' mean r²SCAN spectrum of independent electrons, raised by that much, where α is 30,000 to 200,000 cm⁻¹. α first reaches 10,000 cm⁻¹ at 5.50 eV and 100,000 cm⁻¹ at 6.20 eV.", "The cells' own indices are 2.024, 2.064, 2.007, 2.050, and those cells' mean density is 7.318 g/cm³."]}, "run_times": ["melt and quench on the learned potential PET-MAD-S 1.6 (with VASP's single points, to correct its pressure), 6 runs (101 atoms): 5,491 to 16,414 s each on 4 vCPUs (AMD EPYC, Intel Xeon).", "r²SCAN+rVV10 relaxation in VASP, 6 runs (101 atoms): 766 to 2,063 s each on 16 vCPUs (AMD EPYC, Intel Xeon).", "r²SCAN response to a field in VASP, 4 runs (101 atoms): 2,119 to 4,916 s each on 16 vCPUs (AMD EPYC, Intel Xeon).", "r²SCAN response to a field in VASP (again, by damped steps, as the Born charges had missed their sum rule), 2 runs (101 atoms): 3,139 to 5,193 s each on 16 vCPUs (AMD EPYC).", "r²SCAN+rVV10 force constants in VASP, 4 runs (101 atoms): 1,765 to 1,999 s each on 16 vCPUs (AMD EPYC, Intel Xeon).", "r²SCAN+rVV10 elastic constants in VASP, 6 runs (101 atoms): 2,030 to 3,718 s each on 16 vCPUs (AMD EPYC, Intel Xeon).", "HSE06 levels in VASP, 4 runs (101 atoms): 314 to 878 s each on 16 vCPUs (AMD EPYC).", "r²SCAN optical spectrum in VASP, 4 runs (101 atoms): 855 to 2,179 s each on 16 vCPUs (AMD EPYC, Intel Xeon)."]}